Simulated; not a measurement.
{"formula": "KPuH2Br8", "space_group": "P-1", "property": "altermagnetism and spin splitting", "method": {"name": "r²SCAN+rVV10", "program": "dft", "known_error": "Its classing of a given order agreed with a second analysis for all 137 antiferromagnets in our tests, so it is as sure as the calculated order and structure."}, "notes": ["The values leave out spin–orbit coupling.", "The remaining notes are on the crystal's structure and ground state.", "A partly filled 5f shell has several states in r²SCAN, and a calculation can end in one that is up to 0.1 eV per atom above the lowest, with another gap and another ranking of the magnetic orders.", "The moments on plutonium are the spins alone, without the orbital moment, which opposes the spin and is usually as large or larger. The real moments on plutonium, and their order, may be quite different, or they may vanish.", "r²SCAN puts the filled 5f levels of plutonium too high and the empty ones too low, so the real gap may be much wider than r²SCAN's, as it was by 1.5 to 2 eV in our tests of three dioxides.", "r²SCAN+rVV10 can choose the wrong magnetic order, or give one to a crystal that really has none."], "caution": "The crystal's structure or ground state is in some doubt; see the notes after the results.", "structure": {"cell": {"a": 6.686, "b": 6.967, "c": 9.131, "alpha": 114.07, "beta": 94.02, "gamma": 101.88}, "sites": [["K", "1a", 0, 0, 0], ["Pu", "1b", 0, 0, 0.5], ["H", "2i", 0.4614, 0.5324, 0.7982], ["Br", "2i", 0.0592, 0.7086, 0.2143], ["Br", "2i", 0.1525, 0.79, 0.6513], ["Br", "2i", 0.3807, 0.2506, 0.5405], ["Br", "2i", 0.5107, 0.7311, 0.9485]], "relaxed_in": "r²SCAN+rVV10", "starting_structure": "a calculated one from the Alexandria database"}, "values": {"is_altermagnet": false, "largest_spin_moment_within_a_sphere_μB": 3.5}, "ground_state": {"method": "r²SCAN+rVV10", "program": "dft", "energy_above_hull_meV_per_atom": 62, "magnetic_order": "antiferromagnetic"}, "notes_on_the_results": {"notes": ["In the calculated order, spins are opposed in all of the Pu–Pu pairs at 6.69 Å and in all at 6.97 Å. The real crystal's pattern can be another.", "It isn't an altermagnet, since a translation takes one spin's atoms to the other's, which makes the two spins' bands the same at every k-point. None of the orders that were searched is one.", "The remaining notes are on the crystal's structure and ground state.", "The crystal's relaxation moved far from the starting structure."]}}